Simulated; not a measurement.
{"formula": "RbMn2Cl5", "space_group": "Cmcm", "property": "refractive index and optical absorption", "method": {"name": "r²SCAN+U+rVV10 by independent particles, moved to HSE06's gap, without excitons, local fields, phonons or spin–orbit coupling", "program": "dft", "known_error": "We have no test on magnets, and in our tests on 54 other crystals with direct gaps over 1.2 eV, it missed the refractive index measured below the gap by 3% on average."}, "notes": ["In a magnet one shift for all transitions is crude, and those within an ion's own shell, which colour many such crystals, are missing.", "The onsets share the error of HSE06's gap. We have no test on such salts of divalent manganese, and in our tests on ten ionic halides without moments, to which it gave 4 to 6 eV, HSE06 was 1.1 to 2.6 eV narrower than the measured band gap.", "The remaining notes are on the crystal's structure and ground state.", "In our tests on five chlorides and bromides, the gap in r²SCAN with a U was up to 1.5 eV too narrow.", "r²SCAN+U+rVV10 can choose the wrong magnetic order, or give one to a crystal that really has none."], "values": {"refractive_index_at_long_wavelengths": 1.77, "electronic_permittivity": 3.13, "refractive_index_at_589_nm": 1.8, "refractive_index_at_589_nm_by_polarisation": {"along a": 1.8, "along b": 1.79, "along c": 1.81}, "birefringence_at_long_wavelengths": 0.015, "birefringence_at_589_nm": 0.018, "abbe_number": 40, "onset_of_direct_absorption_at_1_per_μm_eV": 5.37, "onset_above_band_gap_eV": 0.25, "onset_of_direct_absorption_at_10_per_μm_eV": 6.08, "direct_absorption_at_589_nm_per_μm": 0, "efficiency_of_an_ideal_solar_cell_0.5_μm_thick_by_direct_absorption_percent": 0.0}, "structure": {"cell": {"a": 5.289, "b": 11.675, "c": 12.788}, "sites": [["Rb", "4c", 0, 0.0045, 0.25], ["Mn", "8f", 0, 0.3532, 0.0578], ["Cl", "4c", 0, 0.2887, 0.25], ["Cl", "8f", 0, 0.1614, 0.5349], ["Cl", "8f", 0, 0.4459, 0.6183]], "relaxed_in": "r²SCAN+U+rVV10 (U = 1.7 eV on Mn)", "starting_structure": "a calculated one from the Alexandria database"}, "ground_state": {"method": "r²SCAN+U+rVV10", "program": "dft", "energy_above_hull_meV_per_atom": 37, "magnetic_order": "antiferromagnetic"}, "notes_on_the_results": {"notes": ["Every transition is moved up by 0.85 eV, which makes the least direct gap 5.18 eV, as in HSE06. The band gap in HSE06 is 5.12 eV, and without phonons nothing is absorbed between the two.", "The transition across r²SCAN+U+rVV10's least direct gap is forbidden or nearly so: its Kane energy 2|p|²/m is under 0.01 eV. The first transition at that point whose mean Kane energy is 1 eV or more lies 1.27 eV higher.", "Some polarisation reaches 1 per μm at 5.25 eV, and at 5.50 eV all of them do, a spread of 0.25 eV. By axis, it is first reached at 5.25 eV along a, 5.38 eV along b and 5.36 eV along c. In between, the strongest absorption falls back to 0.90 per μm, at 5.36 eV.", "Up to 12 eV, the mean ε₂, smoothed by 0.1 eV, has peaks of 2.7 at 6.8 eV and 3.8 at 10.7 eV."]}, "run_times": {"this_property": ["HSE06 single point with band energies (32 atoms, 6 k-points, bands at 8 k-points, spin-polarised): 82 s on 16 vCPUs (Intel Xeon).", "r²SCAN+U+rVV10 single point with independent-particle optics (32 atoms, 72 k-points, 332 bands, k·p interpolation between the k-points, spin-polarised): 3.9 min on 16 vCPUs (Intel Xeon).", "r²SCAN+U+rVV10 single point with independent-particle optics (32 atoms, 72 k-points, 1 k-point for the optics, 112 empty bands, spin-polarised): 95 s on 16 vCPUs (AMD EPYC).", "Together these used 1.8 vCPU-hours."]}}